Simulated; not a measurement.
{"formula": "SrGe2F6", "space_group": "C2/c", "property": "band gap under pressure", "method": {"name": "r²SCAN, from cells of slightly less and more volume with the shape and atoms relaxed, at 0 K", "program": "dft", "known_error": "In our tests of r²SCAN on nine mostly stiff crystals without moments, the gap's dE/d ln V was on average 1.0 eV from the measured one and its dE/dP 7 meV per GPa, though a soft crystal's error per GPa can be many times that."}, "notes": ["The remaining notes are on the crystal's structure and ground state.", "The gap of a halide in r²SCAN is typically 25 to 35% too narrow, by our tests."], "caution": "Some of these results are doubtful; see the notes after them.", "values": {"gap_slope_with_pressure_meV_per_GPa": -40.8, "gap_slope_with_log_volume_eV": 0.58, "least_direct_gap_slope_with_log_volume_eV": 0.73, "hydrostatic_bulk_modulus_GPa": 14.3}, "structure": {"cell": {"a": 10.221, "b": 11.453, "c": 7.892, "beta": 132.78}, "sites": [["Sr", "4e", 0, 0.0772, 0.25], ["Ge", "8f", 0.1314, 0.3818, 0.1392], ["F", "8f", 0.1193, 0.0897, 0.6774], ["F", "8f", 0.1726, 0.2333, 0.259], ["F", "8f", 0.1812, 0.4427, 0.3958]], "relaxed_in": "r²SCAN", "starting_structure": "a calculated one from the Alexandria database"}, "ground_state": {"method": "r²SCAN", "program": "dft", "energy_above_hull_meV_per_atom": 87, "band_gap_eV": 4.63, "magnetic_order": "none"}, "notes_on_the_results": {"notes": ["With 2% less and more volume (steps of 0.02 in ln V), and the shape and atoms relaxed, the pressure changes by +0.30 and −0.28 GPa, which is a bulk modulus of 14.3 GPa. Each 1% of volume changes a by 0.28%, b by 0.01% and c by 0.76%, and the angles too.", "The r²SCAN gap changes by −9 meV when squeezed and by +15 meV when stretched, so dE/d ln V is 0.58 eV and dE/dP is −40.8 meV per GPa. The two sides differ, so that slope is rough.", "The least direct gap changes by −11 meV when squeezed and by +18 meV when stretched, so its dE/d ln V is 0.73 eV and its dE/dP is −51.3 meV per GPa. The two sides differ, so that slope is rough.", "A slope of under 1 eV in the volume is within the method's error, so even its sign is unsure."]}, "run_times": {"this_property": ["r²SCAN relaxation in a fixed cell, 9 runs (18 atoms, 5×5×5 k-mesh): from 11 s (3 steps) to 23 s (5 steps) on 16 vCPUs, summing to 2.5 min.", "r²SCAN single point with band energies, 3 runs (18 atoms, 3×3×3 k-mesh, bands at 51 k-points): 6 to 8 s each on 16 vCPUs, summing to 21 s.", "Together these used 46 vCPU-minutes."]}}